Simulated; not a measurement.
{"formula": "BiTaF8", "space_group": "P2_1/m", "property": "dielectric response", "method": {"name": "r²SCAN perturbation theory for the field, and r²SCAN+rVV10 finite displacements for the vibrations, at 0 K", "program": "dft", "known_error": "In our tests of r²SCAN on salts of Pb or Bi, without spin–orbit coupling, the static permittivity was typically 17% from the measured one and up to 68% (12 crystals), and no electronic permittivity under 10 was compared with a measurement."}, "notes": ["The indices and the reflectance, at normal incidence, hold well below the gap and above the vibrations, and the polarisability is by Clausius and Mossotti's relation. A single permittivity is a mean over directions, and the single index and the reflectance follow from the mean electronic permittivity. The principal indices are listed lowest first, and the birefringence is their spread.", "Tensors have x along a and y in the plane of a and b, and a Born tensor is that of the atom at its site's listed position, with a row for each direction of the field. An element's sites are numbered in the structure's order.", "The listed frequencies are harmonic, at Γ and transverse, with each degenerate set given once. Stability away from Γ wasn't calculated.", "The remaining notes are on the crystal's structure and ground state.", "Without spin–orbit coupling, the gap in r²SCAN+rVV10 of a compound of Pb, Bi or Po can be far wider than the real one, as it is in PbTe and Bi₂Te₃.", "With spin–orbit coupling a gap in r²SCAN+rVV10 is usually too narrow, so it needn't be nearer the real one than the gap without."], "structure": {"cell": {"a": 6.305, "b": 6.737, "c": 7.089, "beta": 104.58}, "sites": [["Bi", "2e", 0.0712, 0.25, 0.4247], ["Ta", "2e", 0.6896, 0.25, 0.8152], ["F", "2e", 0.4525, 0.25, 0.9244], ["F", "2e", 0.5016, 0.25, 0.5605], ["F", "2e", 0.8842, 0.25, 0.0727], ["F", "2e", 0.9575, 0.25, 0.7157], ["F", "4f", 0.196, 0.5338, 0.6097], ["F", "4f", 0.2777, 0.029, 0.2019]], "relaxed_in": "r²SCAN+rVV10", "starting_structure": "a guess, made by putting other elements into another crystal's structure, and relaxing or resizing it with learned potentials"}, "values": {"static_permittivity": 12.4, "electronic_permittivity": 2.57, "ionic_permittivity": 9.86, "refractive_index": 1.6, "principal_refractive_indices": [1.572, 1.585, 1.647], "birefringence": 0.075, "reflectance_below_the_gap": 0.053, "electronic_polarisability_Å3_per_formula_unit": 11.9, "static_permittivity_tensor": [[6.96, 0, -0.88], [0, 21.2, 0], [-0.88, 0, 9.08]], "electronic_permittivity_tensor": [[2.48, 0, -0.02], [0, 2.71, 0], [-0.02, 0, 2.51]], "born_charges_e": [{"site": "Bi", "mean": 4.39, "tensor": [[3.87, 0, -0.33], [0, 5.37, 0], [-0.06, 0, 3.92]]}, {"site": "Ta", "mean": 5.46, "tensor": [[5.45, 0, 0.37], [0, 5.26, 0], [-0.08, 0, 5.69]]}, {"site": "F1", "mean": -0.98, "tensor": [[-1.63, 0, 0.43], [0, -0.5, 0], [0.47, 0, -0.8]]}, {"site": "F2", "mean": -1.22, "tensor": [[-1.44, 0, -0.94], [0, -0.55, 0], [-0.78, 0, -1.67]]}, {"site": "F3", "mean": -1.39, "tensor": [[-0.75, 0, -0.64], [0, -0.54, 0], [-0.82, 0, -2.87]]}, {"site": "F4", "mean": -1.3, "tensor": [[-1.88, 0, 0.86], [0, -0.69, 0], [1.05, 0, -1.32]]}, {"site": "F5", "mean": -1.29, "tensor": [[-1.04, 0.38, -0.06], [0.66, -2.1, -0.48], [-0.07, -0.29, -0.75]]}, {"site": "F6", "mean": -1.19, "tensor": [[-0.77, 0.38, 0.18], [0.48, -2.08, -0.34], [0.18, -0.27, -0.73]]}], "infrared_active_frequencies_cm-1": [64, 66, 67, 98, 109, 122, 127, 154, 176, 185, 187, 189, 220, 228, 244, 260, 281, 311, 317, 329, 417, 481, 544, 571, 608, 650, 715], "permittivity_that_each_adds": [2.86, 0.8, 0.52, 0.3, 0.02, 0.01, 0.17, 1.01, 2.11, 0.08, 0.05, 0.37, 0.01, 0.47, 0.04, 0.01, 0.03, 0.1, 0.09, 0.04, 0.02, 0.24, 0.28, 0.18, 0.0, 0.05, 0.01], "other_optical_frequencies_cm-1": [47, 50, 58, 73, 81, 83, 92, 108, 138, 138, 152, 179, 184, 196, 232, 239, 244, 249, 272, 294, 301, 310, 383, 393, 475, 541, 576, 585, 658, 716], "highest_polar_longitudinal_frequency_cm-1": 727}, "ground_state": {"method": "r²SCAN+rVV10", "program": "dft", "energy_above_hull_meV_per_atom": 10, "magnetic_order": "none"}, "notes_on_the_results": {"notes": ["Light that passes straight through the layers has indices of 1.585 and 1.647, which differ by 0.062.", "For a field straight across the layers the static permittivity is 6.66. Of the 9.86 that the ions add to the mean permittivity, 2.86 comes from the vibration at 64 cm⁻¹ (kinetic energy 79% F and 15% Bi), 2.11 from that at 176 cm⁻¹ (83% F and 15% Ta) and 1.01 from that at 154 cm⁻¹ (78% F and 18% Bi). The polar vibrations' mean frequency, weighted by what each adds and taken over inverse squares, is 91 cm⁻¹.", "The lowest optical vibration's kinetic energy is 47% Bi, 36% Ta and 17% F, and the highest one's 98% F.", "The structure's symmetry forbids piezoelectricity."]}, "run_times": {"this_property": ["r²SCAN+rVV10 finite-difference Γ-point phonons with their ground state (20 atoms, 36 k-points): 2.0 min on 16 vCPUs (AMD EPYC).", "r²SCAN DFPT permittivity and Born charges with their ground state (20 atoms, 36 k-points, further k-points of its own for the field's response): 15 s on 16 vCPUs (AMD EPYC).", "Together these used 37 vCPU-minutes."]}}